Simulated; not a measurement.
{"formula": "PbBiO2Cl", "space_group": "Cmcm", "property": "relaxed structure and ground state", "method": {"name": "r²SCANh", "program": "dft", "in_general": "The crystal is relaxed with density functional theory in a plane-wave PAW code, using r²SCANh, a hybrid of r²SCAN with a tenth of exact exchange, with spin. DFT starts from a learned potential's guess (PET-MAD or PET-OMat) where that lies near the starting structure, and from the starting structure too where the guess goes far. A few collinear magnetic orders are tried wherever a moment survives, and the relaxation keeps the starting symmetry unless such an order lowers it. All this is at 0 K, for perfectly ordered crystals, without zero-point energy, spin–orbit coupling, a Hubbard U or long-range dispersion forces. Here r²SCAN relaxes each crystal first and searches its magnetic orders. r²SCANh then relaxes it again on a coarser k-mesh, and its energy is corrected to the usual mesh by the change that r²SCAN shows between the two. That leaves an error of about 2 meV per atom in an insulator, and up to 20 in a metal. Where both functionals give a crystal no moments and a gap of over 0.15 eV, and r²SCAN shows that the coarser mesh displaces its structure, that is corrected in the same way.", "caveats": ["Spin–orbit coupling, which is left out, may narrow this gap. In our tests on 266 insulators with bismuth, pooled over methods from PBE and r²SCAN to hybrids and G₀W₀, it took 0.45 eV off the gap in the median, and up to 1.7."]}, "values": {"volume_Å3_per_atom": 19.62, "density_g_per_cm3": 8.19, "formation_energy_eV_per_atom": -1.408, "band_gap_eV": 3.2, "least_direct_gap_eV": 3.21, "magnetic_order": "none"}, "structure": {"cell": {"a": 5.634, "b": 12.496, "c": 5.574}, "sites": [["Pb", "4c", 0, 0.1061, 0.25], ["Bi", "4c", 0, 0.4122, 0.25], ["O", "8e", 0.2639, 0, 0], ["Cl", "4c", 0, 0.7549, 0.25]], "relaxed_in": "r²SCANh", "starting_structure": "a measured one from the Crystallography Open Database", "before_relaxation": {"space_group": "Cmcm", "cell": {"a": 5.627, "b": 12.425, "c": 5.575}, "sites": [["Pb", "4c", 0, 0.115, 0.25], ["Bi", "4c", 0, 0.41, 0.25], ["O", "8e", 0.25, 0, 0], ["Cl", "4c", 0, 0.75, 0.25]]}}, "measured": ["Measured at an unlisted temperature: a = 5.627 Å, b = 12.425 Å and c = 5.575 Å (Arkiv for Mineralogi och Geologi 2, 565, 1960; COD 9012425). The relaxed volume is 0.7% larger. In the measured cell, the relaxed fractional coordinates put every atom within 0.12 Å of its measured place."], "notes_on_the_results": {"notes": ["Relaxed PbBiO₂Cl: space group Cmcm, 10 atoms in the primitive cell, 19.62 Å³ per atom, 8.19 g/cm³", "Neighbours: Pb has 4 O at 2.43 Å and 4 Cl (2 at 3.28 and 2 at 3.38 Å). Bi has 4 O at 2.22 Å [BiO₄, all to one side, with angles of 74, 78 and 121°]. O has 2 Bi at 2.22 Å and 2 Pb at 2.43 Å. Cl has 4 Pb (2 at 3.28 and 2 at 3.38 Å). The shortest Bi–Bi distance is 3.55 Å, Pb–Bi 3.72 Å and Pb–Pb 3.85 Å.", "Formation energy: −1.408 eV per atom, from fcc Pb (space group Fm-3m), rhombohedral Bi (space group R-3m), O₂ molecules and Cl₂ molecules.", "Magnetism: no moments.", "r²SCAN had relaxed the crystal to 19.74 Å³ per atom.", "Band gap (r²SCANh): 3.20 eV, indirect, from a point near k = (0.58, 0, 0.42) to Γ. The least direct gap is 3.21 eV, at Γ. Spin–orbit coupling, which is left out, may narrow this gap. In our tests on 266 insulators with bismuth, pooled over methods from PBE and r²SCAN to hybrids and G₀W₀, it took 0.45 eV off the gap in the median, and up to 1.7. On this structure r²SCAN's gap is 2.59 eV, and its least direct gap is 2.61 eV. Here k is in the reciprocal axes of the conventional cell."]}, "run_times": {"this_calculation": ["r²SCAN single point, 3 runs (10 atoms): from 6 s (48 k-points, spin-polarised) to 14 s (200 k-points) on 4 vCPUs, summing to 27 s.", "r²SCAN relaxation (10 atoms, 48 k-points, 7 steps): 9 s on 4 vCPUs (AMD EPYC).", "r²SCAN relaxation (10 atoms, 200 k-points, 2 steps): 10 s on 16 vCPUs (Intel Xeon).", "r²SCANh relaxation (10 atoms, 36 k-points, 5 steps): 35 s on 16 vCPUs (AMD EPYC).", "r²SCAN single point with band energies, 3 runs (10 atoms, 48 k-points): from 7 s (bands at 59 k-points) to 7 s (bands at 8 k-points) on 4 vCPUs, summing to 21 s.", "r²SCANh single point with band energies (10 atoms, 48 k-points, bands at 3 k-points): 33 s on 16 vCPUs (Intel Xeon).", "Together these used 25 vCPU-minutes."]}}